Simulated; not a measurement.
{"formula": "Mg2Co3Zn", "space_group": "R-3m", "property": "electric field gradients and quadrupole couplings", "method": {"name": "r²SCAN", "program": "dft", "known_error": "In our tests on 74 crystals, none a known magnet or with a U, 83 quadrupole couplings lay typically 10% from the measured ones, but small ones can be far off, and in four salts with nearly degenerate d orbitals Fe's Mössbauer splittings were mostly 1.6 to 3 times too large."}, "notes": ["The gradients are for atoms at rest. Vzz is the tensor's principal value of largest size. A coupling is the size of eQVzz/h, for the isotope's tabulated quadrupole moment Q (Stone, IAEA, INDC(NDS)-0833, 2021).", "The gradients are those of the magnetic state, whose order, uneven filling of the orbitals or slight distortion can give a site a gradient or an asymmetry that the structure's symmetry forbids. Where it makes a site's atoms differ, the largest is given. An NQR line leaves out the hyperfine field of that order, which would split it.", "The remaining notes are on the crystal's structure and ground state.", "r²SCAN can give a metal moments that are too large, or that the real one lacks, and can choose the wrong order."], "caution": "Some of these results are doubtful; see the notes after them.", "structure": {"cell": {"a": 4.837, "c": 12.286}, "sites": [["Mg", "6c", 0, 0, 0.3792], ["Co", "9d", 0.5, 0, 0.5], ["Zn", "3a", 0, 0, 0]], "relaxed_in": "r²SCAN", "starting_structure": "a calculated one from the Alexandria database"}, "values": {"sites": {"Mg": {"Vzz_1e21_V_per_m2": -0.57, "asymmetry": 0.0, "isotope": "25Mg", "quadrupole_coupling_size_MHz": 2.73, "highest_NQR_line_MHz": 0.818}, "Co": {"Vzz_1e21_V_per_m2": -3.24, "asymmetry": 0.31, "Vzz_axis": "at 39° to its shortest bond (to Co)", "isotope": "59Co", "quadrupole_coupling_size_MHz": 32.9, "highest_NQR_line_MHz": 6.99}, "Zn": {"Vzz_1e21_V_per_m2": -10.5, "asymmetry": 0.0, "isotope": "67Zn", "quadrupole_coupling_size_MHz": 30.9, "highest_NQR_line_MHz": 9.27}}}, "ground_state": {"method": "r²SCAN", "program": "dft", "energy_above_hull_meV_per_atom": 0, "magnetic_order": "ferromagnetic"}, "notes_on_the_results": {"notes": ["By Löwdin's projections, Co's d orbitals hold 7.94 electrons, and dxy + dx²−y² − (dxz + dyz)/2 − dz² is +0.13, with z along the axis of Vzz. These counts move charge from anions to cations, so they compare only between sites with like neighbours, and to about 0.03 electron. A positive imbalance makes Vzz more positive, but uneven p orbitals, which aren't counted, often outweigh it.", "At Mg and Zn, a coarser mesh of k-points may change the gradient by up to a quarter, or by 0.04 × 10²¹ V/m² where it is small."]}, "run_times": {"this_property": ["r²SCAN single point with electric field gradients, 2 runs (6 atoms, spin-polarised): 29 s (13×13×13 k-mesh) and 46 s (17×17×17 k-mesh) on 16 vCPUs (AMD EPYC).", "r²SCAN single point (6 atoms, 1,200 k-points, spin-polarised): 62 s on 4 vCPUs (AMD EPYC).", "Together these used 24 vCPU-minutes."]}}